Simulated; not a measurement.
{"formula": "PuPtGe", "space_group": "Imm2", "property": "relaxed structure and formation energy", "method": {"name": "r²SCAN", "program": "dft", "known_error": "On compounds of Pa to Cm in our tests, with or without rVV10, it missed over 50 measured formation enthalpies by 0.07 to 0.08 eV per atom and 147 volumes by 2.2% on average."}, "notes": ["A learned potential took the relaxation's first steps, and DFT finished it. No distortion of lower symmetry was looked for, except any that an order of spins or orbitals brings, so the crystal may be unstable against one.", "The values with spin–orbit coupling rest on a further run, with no atom moved and the spins started along c. All the others leave it out. With Pa to Cm we haven't tested the coupling's effect on the formation energy against measurement, and it can differ much between functionals and between programs.", "The hull is built from a list of measured and predicted phases of these elements, in the same method. Most of those were relaxed by a learned potential and then loosely by DFT, which in a few left the potential's cell as it was.", "In our tests the cohesive energies of 22 transition metals missed by 0.4 eV per atom on average, and a compound carries its elements' errors in proportion.", "In our tests the cohesive energies of Th to Cm missed by up to 1 eV per atom.", "The density takes Pu's mass number as 244.", "The states at the Fermi level are averaged over about 0.1 eV.", "A label such as Pu1 counts that element's sites, in the structure's order.", "A partly filled 5f shell has several states in r²SCAN, and a calculation can end in one that is up to 0.1 eV per atom above the lowest, with another gap and another ranking of the magnetic orders. In our tests, r²SCAN's volumes for metals with moments on plutonium ran from 6% too small to 10% too large.", "The moments on plutonium are the spins alone, without the orbital moment, which opposes the spin and is usually as large or larger. The real moments on plutonium, and their order, may be quite different, and in many such metals they vanish. With five 5f electrons plutonium's real moment is about 1 μB at most, and with six it is zero, so a larger spin here doesn't mean a larger real moment.", "Plutonium has no stable isotope, so this crystal is radioactive.", "DFT can miss strong correlation in the 5f bands of plutonium, so the real states at the Fermi level may be quite different.", "r²SCAN can give a metal moments that are too large, or that the real one lacks, and can choose the wrong order."], "caution": "Some of these results are doubtful; see the notes after them.", "values": {"formation_energy_eV_per_atom": -1.002, "energy_above_hull_meV_per_atom": 9, "cohesive_energy_eV_per_atom": 5.27, "band_gap_eV": 0.0, "states_at_fermi_level_per_eV_per_atom": 0.41, "unenhanced_sommerfeld_coefficient_mJ_per_K2_per_mol_of_atoms": 0.98, "density_g_per_cm3": 14.09, "volume_Å3_per_atom": 20.1, "magnetic_order": "antiferromagnetic", "kind_of_order_is_decided_in_this_method": true, "net_moment_μB_per_formula_unit": 0.0, "formation_energy_with_spin_orbit_eV_per_atom": -0.984, "band_gap_with_spin_orbit_eV": 0.0, "states_at_fermi_level_with_spin_orbit_per_eV_per_atom": 0.81, "dimensions_of_bonding": 3, "is_polar": true, "nearest_neighbours_Å": {"Pt–Ge": 2.56, "Pu–Pt": 3.02, "Pu–Ge": 3.04}, "neighbours": {"Pu1": "6 Ge (4 at 3.04 and 2 at 3.14 Å), 6 Pt (4 at 3.14 and 2 at 3.27 Å) and 2 Pu at 3.64 Å", "Pu2": "6 Pt (2 at 3.02 and 4 at 3.13 Å), 6 Ge (2 at 3.20 and 4 at 3.25 Å) and 2 Pu at 3.64 Å", "Pt": "3 Ge (2 at 2.56 and 1 at 2.60 Å), 6 Pu at 3.02 to 3.27 Å and 1 Pt at 3.11 Å", "Ge": "3 Pt (2 at 2.56 and 1 at 2.60 Å), 1 Ge at 2.77 Å and 6 Pu at 3.04 to 3.25 Å"}, "lowest_mixture_of_other_formulas": [{"formula": "PuPtGe2", "space_group": "Immm", "share_of_atoms": 0.667, "formation_energy_eV_per_atom": -0.804, "structure_is_by_analogy": true}, {"formula": "PuPt", "space_group": "Cmcm", "share_of_atoms": 0.333, "formation_energy_eV_per_atom": -1.059, "structure_is_from": "the Materials Project"}], "energy_above_that_mixture_meV_per_atom": -114}, "structure": {"cell": {"a": 4.402, "b": 7.175, "c": 7.637}, "sites": [["Pu", "2a", 0, 0, 0], ["Pu", "2b", 0, 0.5, 0.0838], ["Pt", "4d", 0, 0.2167, 0.3766], ["Ge", "4d", 0, 0.3067, 0.7062]], "relaxed_in": "r²SCAN", "before_relaxation": {"source": "a calculated one from the Open Quantum Materials Database", "space_group": "Imm2", "cell": {"a": 4.424, "b": 7.147, "c": 7.649}, "sites": [["Pu", "2a", 0, 0, 0], ["Pu", "2b", 0, 0.5, 0.0889], ["Pt", "4d", 0, 0.2115, 0.3775], ["Ge", "4d", 0, 0.3065, 0.7071]]}}, "notes_on_the_results": {"notes": ["The formation energy is relative to distorted δ-Pu (not its usual form, antiferromagnetic in r²SCAN, unlike the real metal), fcc Pt and diamond Ge.", "The crystal lies 9 meV per atom above another structure of this formula, one built by analogy with a form of CePtGe, in space group Pmmn. That structure has a formation energy of −1.012 eV per atom and 20.1 Å³ per atom, and is listed with 24 atoms in its primitive cell. On its own mesh of k-points, that structure's gap is zero in r²SCAN.", "The relaxed crystal is itself among the listed phases, one built by analogy with a form of UPtGe.", "In its magnetic order, a distortion strains the crystal by up to 0.2% and shifts atoms by up to 0.03 Å, which is averaged out in the structure that is given.", "Spin–orbit coupling's change in the states at the Fermi level is so large that it may come from a sharp peak in the density of states, and is then unreliable."]}, "run_times": {"relaxation_and_ground_state": ["The learned potential PET-OMat, first guess at the structure, which DFT may not use (6 atoms): 8 s on 4 vCPUs (Intel Xeon).", "r²SCAN single point, 8 runs (spin-polarised): from 71 s (6 atoms, 96 k-points) to 6.0 min (6 atoms, 768 k-points) on 4 vCPUs (Intel Xeon), summing to 20 min.", "r²SCAN single point, 11 runs (spin-polarised): from 57 s (12 atoms, 144 k-points, light settings) to 12 min (12 atoms, 384 k-points) on 16 vCPUs (Intel Xeon), summing to 49 min.", "r²SCAN single point, 2 runs (12 atoms, 384 k-points, spin-polarised): 9.1 to 11 min each on 32 vCPUs (Intel Xeon).", "r²SCAN relaxation, 4 runs (spin-polarised): from 2.2 min (6 atoms, 320 k-points, 6 steps) to 23 min (12 atoms, 180 k-points, 5 steps) on 16 vCPUs (Intel Xeon), summing to 41 min.", "r²SCAN single point with band energies (12 atoms, 384 k-points, bands at 303 k-points, spin-polarised): 8.3 min on 16 vCPUs (Intel Xeon).", "r²SCAN single point with density of states (12 atoms, 75 k-points, 600-point k-mesh for the density of states, spin-polarised): 65 s on 16 vCPUs (AMD EPYC).", "r²SCAN+SOC single point with density of states (12 atoms, 75 k-points, 600-point k-mesh for the density of states): 13 min on 16 vCPUs (Intel Xeon).", "Together these used 42 vCPU-hours."]}}